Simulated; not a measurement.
{"material": "amorphous Sn₄₁Zn₄₀Al₁₉ oxide", "family": "amorphous oxide semiconductors", "design": {"base": "Sn", "second": "Zn", "second_percent": 40, "third": "Al", "third_percent": 19, "fourth": null, "fourth_percent": 0}, "nominal_atomic_percent": {"Al": 7.58, "O": 60.08, "Sn": 16.37, "Zn": 15.97}, "method": "One cell of this glass, which learned potentials quenched from the melt and DFT then relaxed. One cell's values scatter about the glass's. Springs kept the hot anions from pairing. So fast a quench leaves more disorder than a real glass has, and the composition may really crystallise or unmix. VASP then calculated the cells in r²SCAN+rVV10 at one k-point, without spin. A cell counts as relaxed if no force is over 0.15 eV/Å. A learned potential proposes how the ions follow a strain or a field, and directions in which it slides are pinned. That can leave one cell's modulus a fifth too high. The moduli are Voigt's averages, an upper bound. Neighbours are counted within 1.32 times the cation's usual distance to its three nearest anions, and their means are over the cations. The mean bond length averages each kind of bond's median. The formation energy is from the elements' crystals and molecules, whose runs had their own cutoff and k-meshes, with no correction. The electrons' responses are plain r²SCAN's. ε∞ is from our DFT code, by perturbation theory on a 3×3×3 mesh, with the cells as VASP had relaxed them. The ions' part of κ is VASP's, with Born charges from a finite field at one k-point. The spectrum is VASP's, of independent electrons on a 3×3×3 mesh, with the empty bands raised by HSE06's shift. Tauc's line is fitted where α is 30,000 to 200,000 per cm, and no gap is given where it ends well below the cells' lowest transitions. The index is at 633 nm, from our DFT code's ε∞, with that spectrum's dispersion.", "check_against_measurements": {"summary": "Against measurements on dense films and bulk glasses of oxides and oxynitrides, this method's mean error, and its root-mean-square error in a change, were: density 1% low and 5% (45 cases); Young's modulus 18% low and 21% (29 cases); index 1% high and 3% (34 cases); dielectric constant κ 3% low and 37% (76 cases); Tauc gap 13% low and 23% (31 cases, and 1 with no value). Over amorphous materials of all sorts, they were 1% high and 2% for 50 bond lengths, and 1% high and 13% for 53 coordination numbers. No formation energy or thermal conductivity was compared. Those cases had ε∞ from VASP's finite field at one k-point, so the index and κ with our DFT code's ε∞ haven't been compared with measurements.", "properties": {"density": {"bar": "met", "least_change_taken_as_resolved": "12%"}, "Young's modulus": {"bar": "missed, with an error in a change of 21% (23% among films), against a bar of 11% and 64% for predicting no change", "least_change_taken_as_resolved": "26%"}, "refractive index": {"bar": "missed, with an error in a change of 4.1% among films, against a bar of 3.5% and 19% for predicting no change", "least_change_taken_as_resolved": "7%"}, "dielectric constant κ": {"bar": "missed, with an error in a change of 37% (45% among films), against a bar of 15% and 90% for predicting no change", "least_change_taken_as_resolved": "57%"}, "mean bond length": {"bar": "missed, with an error in a change of 2.7% among films, against a bar of 2% and 22% for predicting no change", "least_change_taken_as_resolved": "4%"}, "mean coordination number": {"bar": "missed, with an error in a change of 13% (15% among films), against a bar of 10% and 69% for predicting no change", "least_change_taken_as_resolved": "17%"}}}, "atoms_in_the_cell": {"Al": 8, "O": 62, "Sn": 17, "Zn": 16}, "density_g_per_cm3": 5.883, "youngs_modulus_gpa": 132.235, "mean_coordination": 5.049, "mean_bond_length_angstrom": 2.0, "formation_energy_ev_per_atom": -1.987, "static_dielectric_constant": 14.82, "refractive_index": 2.05, "bulk_modulus_gpa": 120.564, "shear_modulus_gpa": 50.195, "electronic_dielectric_constant": 4.034, "hse06_gap_between_levels_at_gamma_ev": 2.735, "failures": [], "structure_from_the_learned_potential": {"cubic_cell_side_angstrom": 10.651, "positions_angstrom": {"Al": [[1.436, 5.504, 6.445], [9.316, 9.686, 10.582], [1.351, 4.294, 9.852], [1.687, 9.809, 2.533], [4.334, 9.061, 4.901], [3.558, 3.485, 7.219], [4.449, 1.604, 10.198], [6.961, 6.026, 3.004]], "O": [[9.463, 1.647, 2.404], [3.675, 10.61, 9.052], [2.316, 5.743, 10.157], [2.779, 1.617, 0.155], [1.308, 0.841, 2.669], [5.197, 7.177, 7.374], [2.533, 9.591, 4.111], [8.345, 4.805, 6.323], [9.593, 2.471, 8.826], [3.694, 7.926, 10.064], [6.491, 8.349, 9.656], [6.155, 9.229, 5.715], [4.542, 2.318, 8.489], [8.577, 9.237, 1.475], [8.344, 3.368, 0.793], [0.978, 0.575, 8.071], [3.778, 7.344, 4.766], [5.275, 5.59, 10.195], [5.636, 1.293, 5.726], [6.254, 10.555, 8.149], [2.969, 4.705, 5.941], [8.304, 7.801, 6.862], [3.67, 9.713, 6.433], [8.29, 2.254, 4.881], [0.048, 0.233, 0.156], [0.226, 8.856, 2.98], [5.565, 6.578, 1.995], [6.387, 6.422, 4.674], [7.81, 5.091, 9.195], [3.086, 1.926, 6.36], [8.594, 6.91, 3.684], [7.109, 2.756, 7.926], [5.264, 0.345, 0.468], [1.281, 3.481, 3.523], [4.703, 4.745, 7.856], [1.293, 8.668, 8.991], [5.015, 9.348, 3.292], [0.516, 8.838, 6.357], [10.416, 4.976, 9.576], [0.907, 6.183, 4.731], [8.004, 6.319, 1.345], [0.809, 3.188, 0.551], [10.408, 8.012, 0.188], [5.327, 3.917, 5.538], [3.1, 4.326, 1.974], [8.501, 9.751, 4.33], [2.239, 9.507, 0.88], [2.415, 7.156, 2.165], [6.442, 4.281, 2.819], [0.263, 3.845, 6.352], [0.082, 5.879, 1.738], [9.259, 4.223, 3.579], [9.059, 9.347, 8.868], [8.568, 0.352, 6.728], [2.102, 3.709, 8.362], [6.564, 1.385, 3.235], [8.271, 0.649, 10.387], [0.552, 1.262, 5.32], [5.355, 3.049, 0.167], [2.49, 6.712, 7.416], [10.517, 6.162, 7.253], [3.736, 1.685, 3.188]], "Sn": [[9.756, 2.04, 0.293], [10.113, 8.007, 7.879], [4.765, 5.874, 5.746], [4.491, 0.673, 7.28], [6.665, 8.566, 7.69], [7.271, 0.406, 5.066], [8.001, 1.038, 8.471], [1.788, 10.65, 9.804], [9.564, 7.537, 2.003], [3.908, 6.359, 8.862], [6.119, 3.99, 9.209], [1.607, 5.409, 2.905], [10.304, 2.844, 4.577], [2.244, 2.437, 1.948], [9.339, 4.434, 7.979], [7.862, 2.894, 2.732], [1.786, 7.604, 0.191]], "Zn": [[4.941, 4.66, 1.378], [2.37, 8.661, 7.33], [2.397, 0.944, 4.616], [6.527, 6.951, 0.248], [5.015, 2.625, 4.206], [9.382, 5.696, 4.981], [7.089, 3.415, 6.023], [1.182, 2.279, 7.287], [1.193, 8.17, 4.64], [9.425, 10.424, 2.82], [9.082, 5.103, 0.315], [5.18, 0.316, 2.326], [10.449, 10.638, 6.543], [7.616, 8.052, 4.949], [4.219, 7.656, 2.72], [4.943, 9.407, 10.195]]}}, "structure_relaxed_by_dft": {"cubic_cell_side_angstrom": 10.644, "positions_angstrom": {"Al": [[1.432, 5.502, 6.433], [9.302, 9.682, 10.577], [1.347, 4.293, 9.842], [1.696, 9.803, 2.534], [4.324, 9.05, 4.892], [3.555, 3.488, 7.204], [4.441, 1.591, 10.189], [6.961, 6.02, 3.005]], "O": [[9.468, 1.659, 2.408], [3.676, 10.615, 9.046], [2.316, 5.737, 10.148], [2.773, 1.617, 0.157], [1.297, 0.837, 2.663], [5.192, 7.179, 7.38], [2.539, 9.584, 4.11], [8.317, 4.809, 6.336], [9.591, 2.468, 8.818], [3.695, 7.92, 10.062], [6.51, 8.335, 9.648], [6.152, 9.223, 5.709], [4.54, 2.327, 8.484], [8.575, 9.235, 1.483], [8.321, 3.362, 0.783], [0.978, 0.575, 8.065], [3.781, 7.329, 4.756], [5.262, 5.577, 10.189], [5.634, 1.296, 5.724], [6.246, 10.548, 8.153], [2.961, 4.701, 5.923], [8.305, 7.795, 6.866], [3.671, 9.708, 6.425], [8.293, 2.251, 4.881], [0.041, 0.234, 0.149], [0.234, 8.844, 2.975], [5.573, 6.575, 1.992], [6.387, 6.41, 4.677], [7.795, 5.086, 9.192], [3.086, 1.927, 6.355], [8.59, 6.909, 3.685], [7.103, 2.742, 7.931], [5.264, 0.338, 0.466], [1.268, 3.479, 3.51], [4.706, 4.744, 7.841], [1.297, 8.66, 8.987], [5.025, 9.343, 3.291], [0.512, 8.829, 6.358], [10.409, 4.983, 9.565], [0.902, 6.179, 4.725], [8.005, 6.311, 1.353], [0.806, 3.189, 0.547], [10.389, 8.003, 0.175], [5.313, 3.912, 5.532], [3.099, 4.324, 1.98], [8.511, 9.75, 4.329], [2.225, 9.498, 0.876], [2.414, 7.152, 2.161], [6.436, 4.276, 2.82], [0.257, 3.85, 6.342], [0.096, 5.88, 1.723], [9.247, 4.231, 3.577], [9.058, 9.365, 8.856], [8.552, 0.355, 6.721], [2.099, 3.711, 8.35], [6.562, 1.39, 3.234], [8.259, 0.652, 10.393], [0.559, 1.267, 5.324], [5.347, 3.034, 0.176], [2.485, 6.7, 7.412], [10.51, 6.158, 7.237], [3.732, 1.679, 3.18]], "Sn": [[9.748, 2.041, 0.295], [10.112, 7.998, 7.888], [4.764, 5.872, 5.751], [4.489, 0.677, 7.275], [6.66, 8.565, 7.68], [7.268, 0.407, 5.056], [8.0, 1.024, 8.473], [1.786, 10.644, 9.798], [9.557, 7.53, 2.003], [3.904, 6.353, 8.859], [6.107, 3.976, 9.209], [1.609, 5.409, 2.91], [10.297, 2.844, 4.569], [2.241, 2.435, 1.95], [9.328, 4.432, 7.976], [7.859, 2.898, 2.73], [1.782, 7.593, 0.193]], "Zn": [[4.935, 4.658, 1.382], [2.371, 8.659, 7.321], [2.404, 0.944, 4.626], [6.533, 6.928, 0.236], [5.009, 2.627, 4.192], [9.363, 5.7, 5.001], [7.075, 3.402, 6.023], [1.166, 2.277, 7.276], [1.184, 8.166, 4.644], [9.441, 10.425, 2.82], [9.082, 5.097, 0.32], [5.179, 0.323, 2.326], [10.434, 10.629, 6.528], [7.609, 8.051, 4.939], [4.224, 7.655, 2.699], [4.952, 9.388, 10.191]]}}, "run_times": ["r²SCAN response to a field in our DFT code, 4 runs (98 to 103 atoms): 24 to 31 s each on one H100."]}